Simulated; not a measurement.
{"formula": "CrCoIr2", "space_group": "Pmm2", "property": "electric field gradients and quadrupole couplings", "method": {"name": "r²SCAN", "program": "dft", "known_error": "These runs use the DFT code's usual PAW data, as the ground state did."}, "notes": ["The gradients are for atoms at rest. Vzz is the tensor's principal value of largest size. A coupling is the size of eQVzz/h, for the isotope's tabulated quadrupole moment Q (Stone, IAEA, INDC(NDS)-0833, 2021). A site's number counts its element's sites in the structure's order.", "Spin–orbit coupling is left out, which can move the gradients at and beside Ir. In our tests it moved some heavy elements' by next to nothing, and Bi's in Bi₂Se₃ by over half.", "The gradients are those of the magnetic state, whose order, uneven filling of the orbitals or slight distortion can give a site a gradient or an asymmetry that the structure's symmetry forbids. Where it makes a site's atoms differ, the largest is given. An NQR line leaves out the hyperfine field of that order, which would split it.", "The remaining notes are on the crystal's structure and ground state.", "r²SCAN puts the magnetic metals Cr, Fe and Co too low in energy beside many of their compounds, so one that has been made can seem unstable, most of all where that element is among its competing phases.", "r²SCAN can give a metal moments that are too large, or that the real one lacks, and can choose the wrong order."], "caution": "Some of these results are doubtful; see the notes after them.", "values": {"sites": {"Cr": {"Vzz_1e21_V_per_m2": 0.76, "asymmetry": 0.31, "isotope": "53Cr", "quadrupole_coupling_size_MHz": 2.77, "highest_NQR_line_MHz": 1.41}, "Co": {"Vzz_1e21_V_per_m2": 0.22, "asymmetry": 0.82, "isotope": "59Co", "quadrupole_coupling_size_MHz": 2.26, "highest_NQR_line_MHz": 0.449}, "Ir1": {"Vzz_1e21_V_per_m2": 9.2, "asymmetry": 0.82, "Vzz_axis": "along c", "isotope": "191Ir", "quadrupole_coupling_size_MHz": 182, "highest_NQR_line_MHz": 100}, "Ir2": {"Vzz_1e21_V_per_m2": 4.4, "asymmetry": 0.58, "Vzz_axis": "along c", "isotope": "191Ir", "quadrupole_coupling_size_MHz": 86.9, "highest_NQR_line_MHz": 45.8}}}, "structure": {"cell": {"a": 2.739, "b": 4.197, "c": 4.525}, "sites": [["Cr", "1a", 0, 0, 0], ["Co", "1b", 0, 0.5, 0.3382], ["Ir", "1c", 0.5, 0, 0.4853], ["Ir", "1d", 0.5, 0.5, 0.8493]], "relaxed_in": "r²SCAN", "starting_structure": "a calculated one from the Open Quantum Materials Database"}, "ground_state": {"method": "r²SCAN", "program": "dft", "energy_above_hull_meV_per_atom": 113, "magnetic_order": "ferrimagnetic", "kind_of_order_is_decided_in_this_method": false}, "notes_on_the_results": {"notes": ["By Löwdin's projections in the DFT code, Ir1's d orbitals hold 7.97 electrons, and dxy + dx²−y² − (dxz + dyz)/2 − dz² is +0.01, with z along the axis of Vzz; Ir2's d orbitals hold 7.95 electrons, and dxy + dx²−y² − (dxz + dyz)/2 − dz² is −0.06, with z along the axis of Vzz. These counts move charge from anions to cations, so they compare only between sites with like neighbours, and to about 0.03 electron. A positive imbalance makes Vzz more positive, but uneven p orbitals, which aren't counted, often outweigh it.", "The gradient at Ir1 and Ir2 is less sure than the known error says.", "At Cr and Co, a coarser mesh of k-points may change the gradient by up to a quarter, or by 0.04 × 10²¹ V/m² where it is small.", "Where the asymmetry is near 1, Vzz's sign and axis say little.", "The remaining notes are on the crystal's structure and ground state.", "Another structure of this formula, one from OQMD in space group Pmmn, lies 61 meV per atom below the crystal.", "The magnetic order is undecided, since the lowest states are too close to rank with confidence."]}, "run_times": {"this_property": ["r²SCAN single point with electric field gradients (4 atoms, 18,734 k-points, spin-polarised): 4.5 min on 16 vCPUs (Intel Xeon).", "r²SCAN single point with electric field gradients on a coarser k-mesh as a check (4 atoms, 7,280 k-points, spin-polarised): 2.8 min on 16 vCPUs (Intel Xeon).", "r²SCAN single point (4 atoms, 4,096 k-points, spin-polarised): 83 s on 16 vCPUs (Intel Xeon).", "Together these used 2.3 vCPU-hours."]}}